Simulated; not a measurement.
{"material": "monolayer ZrSe₂ on NiSi₂(111)", "family": "contacts to monolayer semiconductors", "design": {"channel": "ZrSe2", "contact": "NiSi2", "face": null}, "system": "monolayer ZrSe₂ on NiSi₂(111)", "channel": "ZrSe₂", "contact": "NiSi₂", "contact_structure": "fluorite", "contact_face": "(111)", "method": "One unstrained sheet on a slab of the contact, relaxed in r²SCAN+rVV10 by our DFT code, with 0.1 eV of Gaussian smearing, from a structure that the learned potential PET-MAD had chosen and relaxed. The Fermi level and the electrostatic potential are from r²SCAN+rVV10 single points in our DFT code. The work of separation is from r²SCAN+rVV10 single points on the whole and its two parts, in our DFT code. The free sheet's HSE06 band edges, from our DFT code, with corrections for spin–orbit coupling and the k-mesh from r²SCAN+rVV10 in VASP 6.6.1 (our patched build), are placed by the electrostatic potential at the sheet's innermost atoms. The values are the cells' weighted mean. The sheet can shift the work function even of this contact's underside, so that is taken from a single point on each bare slab, with the contact's atoms left in place, in r²SCAN+rVV10 in our DFT code. The change in the vacuum level is counted from that bare underside too, so it includes any change that the sheet makes by moving the contact's top atoms.", "check_against_measurements": {"summary": "Against published spectra of 18 monolayers on clean conductors (such as those of Bruix et al.), hole barriers were 0.20 eV off (root mean square, and 0.64 at worst), and the change from one channel to another 0.13 eV off, while three monolayer transistors' electron barriers (Xing et al. and Liu et al.) were 0.16 to 0.63 eV under the calculated ones. The change from one contact to another is much less sure: in those spectra it was 0.23 eV off, no better than predicting no change (0.20), and in devices, mostly of thicker flakes that were calculated as one sheet, it was 0.34 eV off against 0.42, a gain that rests on one laboratory's series, with only 5 of 14 large calculated changes measured at half their size or more. One more measured contact gave no result, as its relaxation didn't settle. A later comparison, with one spectrum each of MoSSe, WSSe, PtTe₂, phosphorene, arsenene and PbI₂ (such as that of Sakano et al.), was worse: their hole barriers were 0.38 eV off (0.73 for phosphorene), and a change of channel 0.41 eV, against 0.73 for predicting none. Beyond those, only the dichalcogenides of Mo and W, PtSe₂, InSe and GaSe were compared. The other properties, the metallic compounds and most of the other contacts weren't.", "properties": {"electron barrier": {"bar": "missed, with an error of 0.23 eV in a change of contact in spectra, against 0.20 for predicting no change, though it met the bar in devices and, over all the spectra, for a change of channel", "least_change_taken_as_resolved": "0.45 eV"}, "hole barrier": {"bar": "missed, with an error of 0.23 eV in a change of contact in spectra, against 0.20 for predicting no change, though it met the bar in devices and, over all the spectra, for a change of channel", "least_change_taken_as_resolved": "0.45 eV"}}, "failed": {"a barrier's change between two contacts, against spectra": "an error in a change of 0.23 eV, against a bar of 0.40 and 0.20 for predicting no change, though it beat that against devices"}}, "limits": "This is an ideal, clean and static contact to an undoped sheet, unlike a metal that is evaporated straight onto one. The free sheet's edges are moved rigidly, which leaves out the contact's screening of the gap and the mixing of their states. Barriers read from transistors can be far lower. Only pure Fe, Co and Ni have spin, and no charge density wave is looked for, though a contact's free top layer can relax into one. A thin slab's work function and the change in its vacuum level swing with its thickness, and the sheet can settle differently on each slab. Here the two slabs' changes are 0.04 eV apart (0.8% of the work function).", "definitions": "The electron barrier is the sheet's conduction edge less the Fermi level, and the hole barrier the Fermi level less its valence edge. The spacing is between the two facing planes of atoms. The work of separation parts the two without letting either relax.", "free_sheet": {"structure": "1T", "lattice_A": [3.792, 3.792], "ionisation_energy_eV": 6.015, "electron_affinity_eV": 4.972}, "values": {"electron_barrier_eV": null, "hole_barrier_eV": null, "work_function_of_slab_underside_eV": 4.624, "vacuum_level_change_on_adding_sheet_eV": 0.478, "rigid_work_of_separation_J_per_m2": 0.709, "spacing_between_outer_planes_A": 2.546}, "cells": [{"contact_thickness": "9 planes", "contact_strains": [-0.0023, -0.0023], "area_A2": 12.45, "weight": 0.5, "values": {"electron_barrier_eV": null, "hole_barrier_eV": null, "work_function_of_slab_underside_eV": 4.598, "vacuum_level_change_on_adding_sheet_eV": 0.496, "rigid_work_of_separation_J_per_m2": 0.708, "spacing_between_outer_planes_A": 2.556}, "largest_force_eV_per_A": 0.012, "structure_from_learned_potential": {"cell_A": [[3.792, 0.0, 0.0], [-1.896, 3.284, 0.0], [0.0, 0.0, 27.4]], "symbols": ["Zr", "Se", "Se", "Si", "Ni", "Si", "Si", "Ni", "Si", "Si", "Ni", "Si"], "positions_A": [[1.901, -1.1, 18.852], [1.904, 1.089, 20.4], [3.798, -0.007, 17.226], [0.002, 0.0, 14.732], [0.002, 2.187, 13.924], [1.899, 1.093, 13.227], [0.0, 2.19, 11.637], [1.896, 1.095, 10.852], [0.0, 0.0, 10.072], [1.896, 1.095, 8.491], [0.0, 0.0, 7.76], [0.0, 2.19, 7.0]]}, "structure_after_dft": {"cell_A": [[3.792, 0.0, 0.0], [-1.896, 3.284, 0.0], [0.0, 0.0, 27.4]], "symbols": ["Zr", "Se", "Se", "Si", "Ni", "Si", "Si", "Ni", "Si", "Si", "Ni", "Si"], "positions_A": [[1.898, -1.098, 18.863], [1.898, 1.092, 20.409], [3.794, -0.003, 17.237], [-0.0, -0.002, 14.681], [-0.0, 2.188, 13.908], [1.896, 1.093, 13.22], [0.0, 2.19, 11.636], [1.896, 1.095, 10.83], [0.0, 0.0, 10.072], [1.896, 1.095, 8.484], [0.0, 0.0, 7.774], [0.0, 2.19, 7.073]]}}, {"contact_thickness": "12 planes", "contact_strains": [-0.0023, -0.0023], "area_A2": 12.45, "weight": 0.5, "values": {"electron_barrier_eV": null, "hole_barrier_eV": null, "work_function_of_slab_underside_eV": 4.651, "vacuum_level_change_on_adding_sheet_eV": 0.459, "rigid_work_of_separation_J_per_m2": 0.71, "spacing_between_outer_planes_A": 2.536}, "largest_force_eV_per_A": 0.01, "structure_from_learned_potential": {"cell_A": [[3.792, 0.0, 0.0], [-1.896, 3.284, 0.0], [0.0, 0.0, 30.506]], "symbols": ["Zr", "Se", "Se", "Si", "Ni", "Si", "Si", "Ni", "Si", "Si", "Ni", "Si", "Si", "Ni", "Si"], "positions_A": [[1.906, -1.101, 21.958], [1.91, 1.088, 23.506], [3.803, -0.008, 20.331], [0.001, -0.001, 17.84], [0.0, 2.185, 17.028], [1.897, 1.092, 16.332], [0.0, 2.19, 14.747], [1.896, 1.095, 13.946], [0.0, 0.0, 13.192], [1.896, 1.095, 11.627], [0.0, 0.0, 10.869], [0.0, 2.19, 10.065], [3.792, 0.0, 8.494], [0.0, 2.19, 7.767], [1.896, 1.095, 7.0]]}, "structure_after_dft": {"cell_A": [[3.792, 0.0, 0.0], [-1.896, 3.284, 0.0], [0.0, 0.0, 30.506]], "symbols": ["Zr", "Se", "Se", "Si", "Ni", "Si", "Si", "Ni", "Si", "Si", "Ni", "Si", "Si", "Ni", "Si"], "positions_A": [[1.901, -1.098, 21.976], [1.901, 1.091, 23.524], [3.797, -0.003, 20.35], [0.0, -0.001, 17.814], [0.0, 2.188, 17.021], [1.896, 1.094, 16.334], [0.0, 2.19, 14.754], [1.896, 1.095, 13.939], [0.0, 0.0, 13.181], [1.896, 1.095, 11.628], [0.0, 0.0, 10.837], [0.0, 2.19, 10.061], [3.792, 0.0, 8.482], [0.0, 2.19, 7.774], [1.896, 1.095, 7.054]]}}], "notes_on_the_results": {"why_null": "Values of electron_barrier_eV and hole_barrier_eV that aren't known to be sound are left out."}, "run_times": ["starting structure from the learned potential PET-MAD, 2 runs (12 to 15 atoms): 20 to 22 s each on 16 vCPUs (AMD EPYC).", "r²SCAN+rVV10 relaxation in our DFT code, 2 runs (12 to 15 atoms): 37 to 42 s each on 16 vCPUs (AMD EPYC).", "r²SCAN+rVV10 single point in our DFT code, 2 runs (12 to 15 atoms): 21 to 27 s each on 16 vCPUs (AMD EPYC).", "r²SCAN+rVV10 single points on the whole and its two parts in our DFT code, 2 runs (12 to 15 atoms): 26 to 33 s each on 16 vCPUs (AMD EPYC).", "single point in r²SCAN+rVV10, in our DFT code, 2 runs (9 to 12 atoms): 28 to 44 s each on 8 vCPUs (Intel Xeon)."]}